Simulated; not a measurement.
{"formula": "AuPuF6", "space_group": "P-1", "property": "refractive index and optical absorption", "method": {"name": "r²SCAN by independent particles, moved to HSE06's gap, without excitons, local fields, phonons or spin–orbit coupling", "program": "dft", "known_error": "We have no test on magnets, and in our tests on 54 other crystals with direct gaps over 1.2 eV, it missed the refractive index measured below the gap by 3% on average."}, "notes": ["Spin–orbit coupling, which is left out, splits a partly filled f shell, and may change the gap and this spectrum markedly.", "The onsets share the error of HSE06's gap. We have no test on such magnets, and in our tests on four magnetic dioxides of actinides HSE06 missed the measured gap by 0.3 eV on average.", "The remaining notes are on the crystal's structure and ground state.", "A partly filled 5f shell has several states in r²SCAN, and a calculation can end in one that is up to 0.1 eV per atom above the lowest, with another gap and another ranking of the magnetic orders. An order of the 5f electrons can distort a crystal far more here than it really does: in our tests it strained a cubic one by 3.5%.", "r²SCAN puts the filled 5f levels of plutonium too high and the empty ones too low, so the real gap may be much wider than r²SCAN's, as it was by 1.5 to 2 eV in our tests of three dioxides.", "r²SCAN can choose the wrong magnetic order, or give one to a crystal that really has none."], "caution": "Some of these results are doubtful; see the notes after them.", "structure": {"cell": {"a": 3.949, "b": 4.934, "c": 6.039, "alpha": 83, "beta": 80.84, "gamma": 67.16}, "sites": [["Au", "1a", 0, 0, 0], ["Pu", "1h", 0.5, 0.5, 0.5], ["F", "2i", 0.0755, 0.4348, 0.3106], ["F", "2i", 0.2462, 0.9357, 0.6579], ["F", "2i", 0.4662, 0.7408, 0.1552]], "relaxed_in": "r²SCAN", "starting_structure": "a calculated one from the Open Quantum Materials Database"}, "values": {"refractive_index_at_long_wavelengths": 1.85, "electronic_permittivity": 3.41, "refractive_index_at_589_nm": 1.94, "refractive_index_at_589_nm_by_polarisation": {"at 23° from b": 1.77, "at 52° from a": 1.91, "at 22° from c": 2.12}, "birefringence_at_long_wavelengths": 0.232, "birefringence_at_589_nm": 0.358, "abbe_number": null, "onset_of_direct_absorption_at_1_per_μm_eV": 2.53, "onset_above_band_gap_eV": 0.05, "onset_of_direct_absorption_at_10_per_μm_eV": 2.86, "direct_absorption_at_589_nm_per_μm": 0, "efficiency_of_an_ideal_solar_cell_0.5_μm_thick_by_direct_absorption_percent": 10.5}, "ground_state": {"method": "r²SCAN", "program": "dft", "energy_above_hull_meV_per_atom": 56, "magnetic_order": "antiferromagnetic"}, "notes_on_the_results": {"notes": ["Every transition is moved up by 1.50 eV, which makes the least direct gap 2.48 eV, as in HSE06. That is also its band gap.", "The transition across r²SCAN's least direct gap is forbidden or nearly so: its Kane energy 2|p|²/m is under 0.01 eV. No transition at that point up to 3.0 eV higher has a mean Kane energy of 1 eV.", "Some polarisation reaches 1 per μm at 2.51 eV, and each has done so by 3.35 eV. But they don't all reach it at once until 3.56 eV.", "Up to 9 eV, the mean ε₂, smoothed by 0.1 eV, has peaks of 1.6 at 2.9 eV, 1.1 at 3.8 eV, 0.96 at 4.7 eV and 2.6 at 7.4 eV.", "The mean index rises by 0.2475 from 656 to 486 nm, for an Abbe number of 3.8, which doesn't count, since the crystal absorbs at or near those wavelengths.", "Sunlight (AM1.5G) offers 6.5 mA/cm² above the band gap of 2.48 eV, of which a film 500 nm thick on a mirror, with no reflection at its front, absorbs 5.3. With only the radiative loss of a perfect absorber with that gap, a film's efficiency would be 10.5%. That is as uncertain as the absorption near the edge.", "The shift exceeds the gap that it corrects, so the strength of the absorption near the edge is uncertain. Where that absorption is strong, the index is uncertain too, even at long wavelengths. In a magnet one shift for all transitions is crude, and those within an ion's own shell, which colour many such crystals, are missing. With Pu, spin–orbit coupling could lower the edge by anything from almost nothing to about 1.2 eV, and no value from this spectrum is corrected for that. If p, d or f levels of Au and Pu form a band edge, spin–orbit coupling mixes them, which can brighten a weak or forbidden transition, though not one that parity forbids, and can shrink the spread between polarisations. r²SCAN misplaces the f levels of Pu, so the transitions from or to them are unreliable.", "The remaining notes are on the crystal's structure and ground state.", "The crystal's relaxation began in space group R-3 with 8 atoms in the primitive cell, and didn't keep that symmetry.", "The ground state's moments on plutonium are the spins alone, without the orbital moments that spin–orbit coupling brings. The real moments on plutonium, and their order, may be quite different, or they may vanish.", "Against the structure on which the magnetic orders were first compared, the lowest one's relaxation strains the crystal by up to 21.5% and shifts atoms by up to 1.12 Å."]}, "run_times": {"this_property": ["HSE06 single point with band energies, 2 runs (16 atoms, 45 k-points, bands at 7 k-points, spin-polarised): 6.5 to 7.4 min each on 16 vCPUs (Intel Xeon).", "PBEsol+U single point, 2 runs (16 atoms, 12 k-points, spin-polarised): 9 to 13 s each on 4 vCPUs (Intel Xeon).", "PBEsol+U search for the lowest filling of the orbitals (16 atoms, 12 k-points, spin-polarised, light settings): 38 s on 4 vCPUs (Intel Xeon).", "r²SCAN single point with independent-particle optics, 2 runs (16 atoms, 200 k-points, spin-polarised): 64 s (1 k-point for the optics, 45 empty bands) and 21 min (71 empty bands, k·p interpolation between the k-points) on 16 vCPUs (Intel Xeon).", "Together these used 9.6 vCPU-hours."]}}